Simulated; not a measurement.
{"formula": "BaSn5", "space_group": "P6/mmm", "property": "sound speeds, the Debye temperature, and rough estimates of the thermal conductivity", "method": {"name": "Christoffel's equation for sound, starting from the crystal as relaxed in PBE", "program": "dft", "run_in": "PBE", "by_quantity": ["Debye temperature, longitudinal speed of sound, transverse speed of sound: PBE, from the elastic constants"], "in_general": "The elastic constants, from strained cells in the ground state's own method, give the speeds and the Debye temperature. Cahill's model gives the conductivity of a glass, and Slack's formula a rough one for the crystal, with no scattering calculated and the anharmonicity guessed from Poisson's ratio. In our test on 51 measured crystals, with r²SCAN's elastic constants, Slack's was typically off by a factor of 2.6, either way. The ground state's own program gives the stresses. Our own scripts fit the elastic constants to them, and apply the published formulas."}, "values": {"longitudinal_sound_speed_of_a_polycrystal_in_km/s": 2.91, "shear_sound_speed_of_a_polycrystal_in_km/s": 1.5, "Debye_mean_of_the_sound_speeds_in_km/s": 1.65, "highest_sound_speed_in_any_direction_in_km/s": 3.1, "lowest_sound_speed_in_any_direction_in_km/s": 1.17, "acoustic_impedance_of_a_polycrystal_in_MRayl": 19.1, "Debye_temperature_from_the_elastic_constants_in_K": 157, "least_lattice_thermal_conductivity_at_300_K_by_Cahill's_model_in_W/(m_K)": 0.33, "lattice_thermal_conductivity_at_300_K_by_Slack's_formula_in_W/(m_K)": null}, "structure": {"cell": {"a": 5.439, "c": 7.212}, "sites": [["Ba", "1a", 0, 0, 0], ["Sn", "1b", 0, 0, 0.5], ["Sn", "4h", "1/3", "2/3", 0.2924]], "relaxed_in": "PBE", "starting_structure": "a calculated one from the Materials Project"}, "notes_on_the_results": {"notes": ["Sound, from the elastic constants by the DFT code's PBE: in a polycrystal 2.91 km/s lengthwise and 1.50 in shear, from a bulk modulus of 35.9 GPa, a shear modulus of 14.7 GPa and a density of 6.57 g/cm³. Its acoustic impedance is 19.1 MRayl.", "The three waves' speeds in km/s are 3.10, 1.65 and 1.17 along a; 2.88, 1.65 and 1.65 along c. Over all directions they range from 1.17 to 3.10.", "Debye temperature: 157 K, from a mean speed of 1.65 km/s, which is over the single crystal's directions and weights the slowest waves most.", "Cahill's model gives 0.33 W/(m K) at 300 K for the conductivity that its lattice would have as a glass, which is roughly the least that it could have.", "In PBE it is a metal, whose electrons carry and scatter heat, so Slack's estimate is left out."]}, "run_times": {"this_calculation": ["PBE relaxation in a fixed cell for the elastic constants, 4 runs (6 atoms, 1,690 k-points): from 7 s (3 steps) to 55 s (7 steps) on 16 vCPUs, summing to 2.2 min."]}}